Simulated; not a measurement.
{"formula": "ZrCu", "space_group": "P2_1/m", "property": "surface energy and work function", "of": {"face": "(0 1 1)", "termination": "Cu, with Zr at 1.11 Å beneath it as cut"}, "method": {"name": "r²SCAN on a slab", "program": "dft", "known_error": "In our r²SCAN tests, work functions were 0.2 eV too low on average and up to 0.7 (37 faces of 16 crystals), and five elements' mean surface energies within 21% of measurement; compounds' are untested."}, "notes": ["The surface stress is rough: in our test on one face of a metal, it went from 0.8 to 1.9 N/m with the mesh and the thickness.", "The cut breaks 27.7 Zr–Cu (2.72 to 2.89 Å), 9.2 Zr–Zr (3.24 to 3.48 Å) and 4.6 Cu–Cu (2.54 Å) bonds per nm², for the two new faces together.", "The slab is bare and stoichiometric. A learned potential (PET-OMat) chose its cut and starting positions, from which r²SCAN relaxed it. A reconstruction may have been missed, and no other thickness was tried."], "structure": {"cell": {"a": 3.282, "b": 4.125, "c": 5.289, "beta": 103.26}, "sites": [["Zr", "2e", 0.1378, 0.25, 0.298], ["Cu", "2e", 0.4366, 0.25, 0.8559]], "relaxed_in": "r²SCAN", "starting_structure": "a calculated one from the Materials Project", "slab": {"atoms": 20, "thickness_A": 16.1, "surface_cell": {"a": 3.28, "b": 6.71, "gamma": 79.6}}}, "values": {"surface_energy_J_per_m2": 2.08, "work_function_eV": 4.45, "tensile_surface_stress_averaged_over_directions_N_per_m": 1.6, "outer_atoms_move_out_from_slab_middle_A": {"Cu": -0.04}}, "ground_state": {"method": "r²SCAN", "program": "dft", "energy_above_hull_meV_per_atom": 30, "magnetic_order": "none"}, "notes_on_the_results": {"notes": ["The remaining notes are on the crystal's structure and ground state.", "Another structure of this formula, one from the Materials Project in space group Cm, lies 8 meV per atom below the crystal."]}, "run_times": {"this_property": ["The learned potential PET-OMat, first guess at the structure, which DFT may not use (4 atoms): 9 s on 4 vCPUs (AMD EPYC).", "The learned potential PET-OMat, screening and relaxations of candidate slabs, 3 runs (at most 112 atoms): from 37 s (1 face) to 2.9 min (13 faces) on 16 vCPUs (AMD EPYC), summing to 4.3 min.", "r²SCAN relaxation in a fixed cell, 3 runs (cell with vacuum): from 22 s (16 atoms, 77 k-points, 4 steps) to 52 s (20 atoms, 66 k-points, 6 steps) on 16 vCPUs (AMD EPYC), summing to 1.7 min.", "r²SCAN single point, 6 runs: from 11 s (4 atoms, 2,992 k-points) to 49 s (20 atoms, 153 k-points, cell with vacuum) on 16 vCPUs (AMD EPYC), summing to 2.4 min.", "Together these used 2.3 vCPU-hours.", "These runs were for 3 cuts of its faces together."]}}